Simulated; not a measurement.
{"formula": "CuGa5Se8", "space_group": "P-42m", "property": "orbital make-up of the electronic states", "method": {"name": "r²SCAN, with Löwdin's projections of the states", "program": "our DFT code", "known_error": "In our tests on 61 crystals, our DFT code and VASP agreed within 0.05 eV on a centre and 1 point on a share nine times in ten, but another choice of orbitals often changes a share by 10 to 60% of itself, and typically moves a centre by 0.1 eV, or by 0.3 for an early metal's d and 0.7 for a metal's p."}, "notes": ["Our DFT code projects the states on free atoms' orbitals, made orthogonal by Löwdin's method, and our own script averages over energy, so counts and shares are approximate.", "A shell's centre is the mean energy of the middle 80% of its filled states, over all its element's atoms, and its marks are the means around their 10% and 90% points. Its count includes its share of the bonds, so a formally empty shell has one too.", "Energies are from the valence-band top, and states are counted down to −12 eV, or −17 for Ga 4s, Ga 4p and Se 4p. A shell may have gaps between its marks, so its centre is a mean and needn't be a level. Weight in a distant band can pull a mark far out, and the centre too.", "The shares of the highest filled and the lowest empty state are means over any states that are degenerate with them. Those within 0.3 eV can differ, since a flatter band nearby can outweigh that state.", "The rest of the states lies in shells that aren't named, such as most elements' outer s, or in no orbital, as between the atoms. Most metals' empty p shells aren't projected on, so their neighbours' counts and shares take in part of that weight.", "These states are calculated without spin–orbit coupling, which would split Se 4p.", "The remaining notes are on the crystal's structure and ground state.", "r²SCAN puts Cu's and Ag's filled d levels too high, so such a compound's gap is typically 0.6 to 1.1 eV too narrow, and can close."], "caution": "Some of these results are doubtful; see the notes after them.", "structure": {"cell": {"a": 5.467, "c": 11.195}, "sites": [["Cu", "1a", 0, 0, 0], ["Ga", "1b", 0.5, 0.5, 0.5], ["Ga", "4m", 0, 0.5, 0.2455], ["Se", "4n", 0.2351, 0.2351, 0.3837], ["Se", "4n", 0.2592, 0.2592, 0.8802]], "relaxed_in": "r²SCAN", "starting_structure": "a calculated one from the Materials Project"}, "values": {"filled_shells": {"Cu 3d": {"electrons_per_atom": 9.8, "centre_eV": -1.44, "lower_mark_eV": -3.0, "upper_mark_eV": -0.4}, "Ga 4s": {"electrons_per_atom": 1.1, "centre_eV": -7.79, "lower_mark_eV": -14.1, "upper_mark_eV": -4.7}, "Ga 4p": {"electrons_per_atom": 1.7, "centre_eV": null, "lower_mark_eV": null, "upper_mark_eV": -2.4}, "Se 4p": {"electrons_per_atom": 4.5, "centre_eV": -3.37, "lower_mark_eV": -6.5, "upper_mark_eV": -1.3}}, "shares_within_0.3_eV_of_the_valence_band_top_percent": {"Se 4p": 56, "Cu 3d": 38, "Ga 4p": 3, "Ga 4s": 1, "the rest": 2}, "shares_within_0.3_eV_of_the_conduction_band_bottom_percent": {"Ga 4s": 41, "Se 4p": 33, "Ga 4p": 3, "Cu 3d": 3, "the rest": 19}, "shares_of_the_highest_filled_state_percent": {"Se 4p": 62, "Cu 3d": 34, "Ga 4s": 1, "Ga 4p": 1, "the rest": 2}, "shares_of_the_lowest_empty_state_percent": {"Ga 4s": 44, "Se 4p": 30, "Cu 3d": 3, "the rest": 22}}, "ground_state": {"method": "r²SCAN", "program": "our DFT code", "energy_above_hull_meV_per_atom": 2, "magnetic_order": "none"}, "notes_on_the_results": {"notes": ["Part of Ga 4p lies far down, among the s bands, which pull its lower mark down to −13.8 eV, and can pull its centre too, which comes out at −6.23 eV, so neither is given as a value.", "At the conduction-band bottom the band is so light that few k-points lie near it, so the shares within 0.3 eV of it may be off by 10 points."]}, "run_times": {"this_property": ["Our DFT code, r²SCAN single point with density of states (14 atoms, 108 k-points, 500-point k-mesh for the density of states): 36 s on 16 vCPUs (AMD EPYC)."]}}